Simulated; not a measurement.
{"property": "capture of carriers at a defect's level", "host": "α-Al₂O₃", "formula": "Al2O3", "space_group": "R-3c", "defect": "Ge on a site of Al next to La on a site of Al", "symbol": "Ge_Al–La_Al", "level": "(+2/+1)", "series": ["Capture at the levels of Ge_Al–La_Al in α-Al₂O₃", "Capture at the (+2/+1) level of Ge_Al in α-Al₂O₃, alone and with a neighbouring defect", "Capture at the (+2/+1) level of La_Al in α-Al₂O₃, alone and with a neighbouring defect"], "method": "Every value is calculated by DFT, and not measured, in our plane-wave PAW DFT code. Each is under its method's name: the screened hybrid HSE06; DD-r²SCAN, which is r²SCAN with a share of 1/ε∞ = 0.322 of unscreened exact exchange; the middle-range hybrid HISS; or plain r²SCAN, whose gap is too narrow. The cell has 190 sites, on r²SCAN's lattice, with one mean-value k-point and smooth cutoffs centred on 510 eV (HSE06 and HISS) and 540 eV (DD-r²SCAN and r²SCAN). Each charge's start came from a search of many sites, shapes and spins in r²SCAN and HSE06, on an earlier build. HSE06 relaxed those starts. To find two states that a downhill path joins, one charge's structure is then given the other charge and relaxed. Each method relaxed both states at those spins, and followed each along the line through the minima, with closed shells kept unpolarised. Lower electronic states were searched for at both minima's structures, and not at the other points. The points take a looser SCF tolerance than the default, which moved a test's energy by under 0.2 meV. Where the carrier leaves its orbital on the defect, the difference of the two curves is extended as a straight line. Levels have Kumagai and Oba's correction (Phys. Rev. B 89, 195205), and count from that method's own band edges. The ions beyond the cell are added, as a second vibration that a point charge displaces, to the relaxation energies, Huang–Rhys factors, light, barriers and cross-sections. Cross-sections follow Alkauskas, Yan and Van de Walle (Phys. Rev. B 90, 075202), on each method's anharmonic curves. All take HSE06's electron–phonon coupling with the bands within 26 meV of the edge, uncorrected for the cell's charge, and a point charge's Sommerfeld factor at HSE06's harmonic mean mass. That analysis is by our own code. There is no spin–orbit coupling, dispersion term, vibrational entropy or narrowing of the gap by vibrations.", "lab_check": {"result": "This kind missed most of the marks that were set before it was compared with measurements. Only its levels passed. The figures are HSE06's, mostly for Si, Ge and GaN, and no gate oxide or silicon nitride was checked.", "levels": "Passed in HSE06 and DD-r²SCAN, and missed in the other two. 55 of 57 were found, and missed by 0.13 eV on average (10% of the gap), and by up to 0.67. DD-r²SCAN's missed by 0.13, HISS's by 0.18 and r²SCAN's by 0.28. Differences within a host missed by 0.14 eV, which is 90% of their mean size, though those over 0.2 eV had the right sign in 93% of pairs. The only three in oxides (Ga₂O₃ and ZnO) were all about 0.4 eV too shallow (34 to 71% of their depth). HSE06's gaps of GaN and AlN are 8% too narrow, and the other hybrids' 5 to 16% too wide. Oxides' gaps may be further off.", "relaxation_energies": "Missed. 20 were too large by 0.17 eV on average (53% of the measured mean), as an offset and not a factor, and the other hybrids' were larger still. In GaN about 0.07 eV of that comes from how the measured ones are defined. Changes within a host were good to 28%, and those over 0.1 eV had the right sign in 96% of pairs. Ten phonon energies were 37% too low, largely as they leave out the ions beyond the cell.", "light": "Missed. All 16 energies were too low, by 0.45 eV on average (17%; DD-r²SCAN's missed by 12% and HISS's by 11%) and by up to 1.3 in ZnO, though changes over 0.2 eV within a host all had the right sign. Ten widths in GaN were within 11% on average, but their order was unreliable.", "cross_sections": "Missed badly. 30 of 44 got a value. The 16 that release under three times their relaxation energy were off by a median factor of 10, and by up to 10⁵. The other 14 were off by a median factor of about 6,000, and by up to 10¹⁰ or more, nearly all too low, as were all 7 at attractive centres.", "barriers": "Missed. The cross-sections' own had a value for only 11, which missed by 0.02 eV on average, or as much as their size. Of the 16 classical barriers on the curves, 8 were under 0.1 eV, and the rest were 0.12 to 2.3 eV. So a high barrier or a small cross-section here doesn't show that the real capture is slow."}, "known_error": "A random sample, of 69 levels of 25 defects, was repeated in HSE06 in a cell about twice as large, at one k-point. In gaps over 2 eV the levels moved by 0.3% of the gap on average, the relaxation energies by 1.5% of their mean and the barriers by 5% of theirs. In narrower gaps those were 1.3%, 7% and 27%, the last mostly in a few cases. Cross-sections typically moved under twofold, but at worst by over 10⁵ (in Ge). By the later, fuller set of those repeats, about one in nine distances between the minima, and one in seven Huang–Rhys factors, moved by 10% or more. Searching 26 crossings in all coordinates changed their barriers by about 20% of their mean, and lowered 5 by over 0.1 eV. In a small cell, VASP's HSE06 repeated 172 sums of the two relaxation energies to 0.3% of their mean in the wider gaps, and to 0.5% in the narrower. In one more it ended in another electronic state, and was 55% higher. A barrier that rests on an extended curve is rough. Searching 61 defects again, with three times the random moves, found a lower state at 7 of their 183 stable charges (4%).", "definitions": "Q is the mass-weighted distance along the straight line from the higher charge's minimum (x = 0) to the lower's (x = 1). A charge's relaxation energy is its energy at the other's structure above its own minimum. Its phonon energy is from the cell's curvature along Q about that minimum, and its Huang–Rhys factor counts the phonons in its relaxation. A barrier on the curves is the least classical energy at which the two states meet, with the carrier at its band's edge. Tunnelling or a crossing off the line can make a real activation energy far lower, and a repulsive centre's field adds to it. Marcus's is (released − λ)²/4λ, for the mean relaxation energy λ, where the two are within twofold. A capture is inverted if it releases more than the final charge's relaxation energy. Light's energies are vertical ones, between the level and that band's edge. They're given where they lie in the gap and both charges keep the carrier on the defect, and don't show that it glows. A width is at half height, for a Gaussian. It takes one vibration along the line for all those in the cell, and so is narrower than they would give wherever soft and stiff ones both take part. A cross-section is for direct capture by many phonons alone, into one final structure, and is the coefficient over √(3kT/m), with the density-of-states mass. It leaves out capture through excited or hydrogen-like states, other vibrations, Auger capture and light, so a real one can be far larger. The carrier is taken to be in its band, though many oxides trap holes by themselves. A host's atom between the sites, with an empty site beside it, has sometimes just swung aside by about 1 Å, with its bonds whole. A small v is a vacancy.", "notes_with_values_in_HSE06_unless_they_name_another_method": ["Some of these results are doubtful; see the notes after them."], "band_gap_eV": {"HSE06": 8.11, "DD-r²SCAN": 10.15, "HISS": 9.45, "r²SCAN": 7.15}, "level_above_valence_band_eV": {"HSE06": 0.47, "DD-r²SCAN": 1.45, "HISS": 0.91, "r²SCAN": -0.08}, "distance_between_the_minima_u½Å": {"HSE06": 1.97, "DD-r²SCAN": 2.27, "HISS": 2.22, "r²SCAN": 1.27}, "longest_move_of_an_atom_Å": {"HSE06": 0.18, "DD-r²SCAN": 0.22, "HISS": 0.21, "r²SCAN": 0.09}, "part_of_each_relaxation_energy_from_ions_beyond_the_cell_eV": 0.39, "states": [{"charge": 2, "net_spin_μB": 1, "structure_in_HSE06": "One Ge lies on a 6-fold site of Al, with 6 O at 1.87 to 1.93 Å. One La lies 0.61 Å from a 6-fold site of Al, with 11 O at 2.13 to 3.04 Å. Those two atoms are 3.18 Å apart.", "relaxation_is_a_rough_one_from_an_extended_curve_in": "r²SCAN", "relaxation_energy_eV": {"HSE06": 0.98, "DD-r²SCAN": 1.4, "HISS": 1.35, "r²SCAN": 0.61}, "phonon_energy_meV": {"HSE06": 44, "DD-r²SCAN": 46, "HISS": 46, "r²SCAN": 35}, "Huang_Rhys_factor": {"HSE06": 17.0, "DD-r²SCAN": 25.0, "HISS": 24.0, "r²SCAN": 9.8}}, {"charge": 1, "net_spin_μB": 0, "structure_in_HSE06": "One Ge lies on a 6-fold site of Al, with 6 O at 1.88 to 1.92 Å. One La lies 0.62 Å from a 6-fold site of Al, with 9 O at 2.13 to 2.79 Å. Those two atoms are 3.17 Å apart.", "relaxation_energy_eV": {"HSE06": 1.69, "DD-r²SCAN": 1.95, "HISS": 1.95, "r²SCAN": 0.84}, "phonon_energy_meV": {"HSE06": 55, "DD-r²SCAN": 54, "HISS": 54, "r²SCAN": 48}, "Huang_Rhys_factor": {"HSE06": 27.0, "DD-r²SCAN": 32.0, "HISS": 32.0, "r²SCAN": 13.0}}], "electron_capture": {"reaction": "Ge_Al–La_Al(+2) + e⁻ → Ge_Al–La_Al(+1)", "centre": "attractive", "energy_released_eV": {"HSE06": 7.64, "DD-r²SCAN": 8.7, "HISS": 8.54, "r²SCAN": 7.23}, "barrier_rests_on_an_extended_curve_in": "r²SCAN", "barrier_on_the_curves_eV": {"HSE06": "over 2.5", "DD-r²SCAN": "over 2.5", "HISS": "over 2.5", "r²SCAN": "over 2.5"}, "Marcus's_barrier_eV": {"HSE06": "over 2.5", "DD-r²SCAN": "over 2.5", "HISS": "over 2.5", "r²SCAN": "over 2.5"}, "emitted_light_eV": {"HSE06": 5.95, "DD-r²SCAN": 6.75, "HISS": 6.59, "r²SCAN": 6.39}, "its_width_at_0_K_eV": {"HSE06": 0.81, "DD-r²SCAN": 0.81, "HISS": 0.82, "r²SCAN": 0.63}, "absorbed_light_that_frees_the_carrier_eV": {"DD-r²SCAN": 10.1}, "doubts_on_the_cross_section": "In HSE06 the capture releases over three times its relaxation energy, where one vibration gives far too little, and other routes usually take over. An attractive centre often captures much faster through its hydrogen-like states.", "direct_multiphonon_cross_section_at_300_K_cm²": {"HSE06": "under 1e-24", "DD-r²SCAN": "under 1e-24", "HISS": "under 1e-24", "r²SCAN": "under 1e-24"}, "in_HSE06": {"coupling_eV_per_u½Å": 0.02, "coupling_taken_at": "Ge_Al–La_Al(+2)", "Sommerfeld_factor_at_300_K": 20.0}}, "hole_capture": {"reaction": "Ge_Al–La_Al(+1) + h⁺ → Ge_Al–La_Al(+2)", "centre": "repulsive", "energy_released_eV": {"HSE06": 0.47, "DD-r²SCAN": 1.45, "HISS": 0.91, "r²SCAN": -0.08}, "barrier_rests_on_an_extended_curve_in": "HSE06, DD-r²SCAN and HISS", "barrier_on_the_curves_eV": {"DD-r²SCAN": 0.0, "HISS": 0.07}, "Marcus's_barrier_eV": {"HSE06": 0.14, "DD-r²SCAN": 0.01, "HISS": 0.08, "r²SCAN": 0.22}, "emitted_light_eV": {"DD-r²SCAN": 0.05}, "absorbed_light_that_frees_the_carrier_eV": {"HSE06": 2.16, "DD-r²SCAN": 3.4, "HISS": 2.86, "r²SCAN": 0.76}, "direct_multiphonon_cross_section_at_300_K_cm²": {"HSE06": 2.1e-18, "DD-r²SCAN": 7.1e-17, "HISS": 9.2e-18, "r²SCAN": 1e-20}, "its_range_among_the_hybrids_in_decades": 1.5, "in_HSE06": {"coupling_eV_per_u½Å": 0.066, "coupling_taken_at": "Ge_Al–La_Al(+2)", "Sommerfeld_factor_at_300_K": 0.0013, "coefficient_at_300_K_cm³_per_s": 1.6e-11, "cross_section_cm²": {"150 K": 1.7e-19, "450 K": 8.4e-18}, "its_activation_energy_near_300_K_eV": 0.09}}, "agreement_between_methods": {"the_level_lies": {"in the gap's lower half": "HSE06, DD-r²SCAN and HISS", "outside the gap": "r²SCAN"}, "the_lower_barrier_on_the_curves_is": {"the hole's": "HSE06, DD-r²SCAN, HISS and r²SCAN"}, "the_electron's_capture_is": {"inverted": "HSE06, DD-r²SCAN, HISS and r²SCAN"}, "the_hole's_capture_is": {"not inverted": "HSE06, HISS and r²SCAN", "inverted": "DD-r²SCAN"}, "range_of_λ_among_the_hybrids_as_percent_of_its_mean": 22}, "atoms_in_HSE06": {"orbital_that_takes_the_carrier": "By Löwdin's projections at x = 0.5 and one k-point, which can make like atoms differ, it has 36% on O12 (mostly p), 33% on O9 (mostly p) and 7% on La1 (mostly p), and 10% on the half of the atoms that is furthest from the defect.", "bonds_and_near_distances_that_change_most_Å_from_+2_to_+1": ["Al2–O12 2.241 → 1.998", "O9–O12 2.09 → 2.29", "O12–Al4 1.937 → 1.802", "Al2–O10 1.810 → 1.916", "Al3–O14 1.887 → 1.975", "Al1–O9 1.893 → 1.805", "O11–La1 3.169 → 3.084"], "columns": "atom | place at x = 0, in Å from the defect's middle | move to x = 1, in Å | moments at x = 0 and 1, in μB | Bader charges likewise", "nearest_atoms": ["Ge1 | 0.02 -0.04 -1.59 | 0.00 0.01 0.01 | 0.00 0.00 | 2.59 2.59", "La1 | -0.02 0.04 1.59 | 0.03 -0.07 0.01 | 0.04 0.00 | 2.13 2.10", "O1 | -0.71 -1.50 -2.50 | 0.00 0.00 0.00 | 0.00 0.00 | -1.58 -1.58", "O2 | 1.65 0.07 -2.49 | 0.00 0.00 -0.01 | 0.00 0.00 | -1.58 -1.58", "O3 | -0.89 1.33 -2.50 | 0.00 0.00 0.00 | 0.00 0.00 | -1.58 -1.58", "O4 | 0.79 -1.33 -0.40 | 0.01 -0.01 -0.02 | 0.01 0.00 | -1.55 -1.56", "O5 | -1.50 -0.05 -0.41 | -0.01 -0.01 -0.01 | 0.00 0.00 | -1.55 -1.56", "O6 | 0.76 1.31 -0.42 | 0.00 -0.01 0.00 | 0.00 0.00 | -1.56 -1.56", "O7 | 2.09 -0.14 1.84 | 0.04 0.01 0.00 | 0.01 0.00 | -1.61 -1.63", "O8 | -1.10 -1.78 1.83 | -0.03 -0.04 0.01 | 0.00 0.00 | -1.62 -1.63", "O9 | -0.94 2.03 1.88 | -0.02 -0.18 -0.04 | 0.33 0.00 | -1.38 -1.63", "O10 | 0.92 1.28 3.90 | -0.01 0.03 -0.02 | 0.00 0.00 | -1.71 -1.71", "Al1 | -2.51 1.43 2.73 | 0.03 -0.02 -0.04 | 0.01 0.00 | 2.59 2.59", "O11 | 1.66 -2.64 1.80 | -0.01 0.01 0.00 | 0.00 0.00 | -1.72 -1.72", "Al2 | 0.05 2.75 3.29 | -0.09 0.07 -0.14 | 0.01 0.00 | 2.58 2.59", "O12 | -0.75 4.10 1.69 | 0.06 0.03 0.10 | 0.50 0.00 | -1.27 -1.72", "O13 | 3.96 -1.49 1.80 | 0.01 -0.01 0.00 | 0.00 0.00 | -1.72 -1.72", "Al3 | -2.46 4.11 0.92 | 0.09 0.01 0.07 | 0.01 0.00 | 2.59 2.59", "Al4 | 0.05 5.54 2.72 | -0.02 -0.01 -0.06 | 0.01 0.00 | 2.59 2.59", "O14 | -3.85 4.08 -0.36 | 0.02 0.02 0.01 | 0.00 0.00 | -1.72 -1.72"]}, "curves_in_HSE06": {"columns": "x | Q in u½Å | the cell's energy in eV above its own minimum, of Ge_Al–La_Al(+2) | of Ge_Al–La_Al(+1). Brackets mark a point that the curve leaves out, as one charge's electrons are changing their state there or before it, and a dash one that wasn't obtained.", "points": ["-1.60 | -3.14 | 2.603 | 8.023", "-1.18 | -2.33 | 1.404 | 5.781", "-0.79 | -1.55 | 0.609 | 3.949", "-0.41 | -0.80 | 0.158 | 2.499", "0.00 | 0.00 | 0.000 | 1.294", "0.25 | 0.49 | 0.055 | 0.740", "0.50 | 0.98 | 0.203 | 0.335", "0.75 | 1.48 | 0.402 | 0.085", "1.00 | 1.97 | (0.590) | 0.000", "1.32 | 2.60 | (0.748) | 0.148", "1.64 | 3.24 | – | 0.612", "1.96 | 3.86 | – | 1.414", "2.29 | 4.50 | – | 2.617"]}, "host_crystal": {"primitive_cell_Å": ["-4.7596 0.0000 0.0000", "2.3798 -4.1219 0.0000", "-2.3798 1.3740 4.3321"], "supercell_matrix": [[-2, -3, -1], [0, 2, -1], [3, 0, -1]], "nearest_image_Å": 12.7, "means_over_directions_in_r²SCAN": {"optical_permittivity": 3.1, "static_permittivity": 10.1, "mean_longitudinal_optical_phonon_meV": 108}, "masses_of_one_band_and_valley_in_HSE06": {"electron": {"density_of_states": 0.38, "harmonic_mean": 0.38}, "hole": {"density_of_states": 2.1, "harmonic_mean": 0.9}}}, "notes_on_the_results": {"notes_with_values_in_HSE06_unless_they_name_another_method": ["In HSE06, DD-r²SCAN and HISS the carrier changes its orbital on the defect between the minima. The curves keep to one orbital, so barriers beyond that change are less sure.", "In r²SCAN the level lies outside the gap, so one of the two charges would give up its carrier to a band."]}, "run_times": ["HSE06 relaxation and search for lower electronic states in our DFT code, 3 runs (190 atoms): 21 to 26 s each on one H100.", "HSE06 in our DFT code: both charges' relaxations, the points of both curves, and the searches for lower electronic states (190 atoms): 172 s on one H100.", "HSE06 relaxation of the perfect supercell, and band edges in the primitive cell, in our DFT code (190 atoms): 22 s on one H200.", "HSE06 electron–phonon couplings with the band edges in our DFT code (190 atoms): 112 s on one H100.", "DD-r²SCAN in our DFT code: both charges' relaxations, the points of both curves, and the searches for lower electronic states (190 atoms): 317 s on one H100.", "DD-r²SCAN relaxation of the perfect supercell, and band edges in the primitive cell, in our DFT code (190 atoms): 14 s on one H200.", "HISS in our DFT code: both charges' relaxations, the points of both curves, and the searches for lower electronic states (190 atoms): 276 s on one H100.", "HISS relaxation of the perfect supercell, and band edges in the primitive cell, in our DFT code (190 atoms): 28 s on one H200.", "r²SCAN in our DFT code: both charges' relaxations, the points of both curves, and the searches for lower electronic states (190 atoms): 704 s on 32 vCPUs (AMD EPYC 9755).", "r²SCAN relaxation of the perfect supercell, and band edges in the primitive cell, in our DFT code (190 atoms): 12 s on 32 vCPUs (AMD EPYC)."]}